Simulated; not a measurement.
{"step": "HCHO* → HCO* + H*", "covered_by": "PhMe*, 2 in the cell, or 1.1 a nm²", "abbreviations": {"PhMe": "toluene, C7H8"}, "face": "Mo(110)", "about": "Part of a network of reactions for the thermal atomic layer deposition of Mo on itself. The slab was cut from the crystal at rev-vdW-DF2's lattice (a = 3.149 Å), and is 6.7 Å thick, with its lowest 50% of atoms held. In rev-vdW-DF2's tests of this slab with Cl, CO and an adatom, a finer k-mesh than the energies' moved an energy of adsorption by up to 0.03 eV (1.5%), a wider cell (where the site was the same) by 0.02 eV (0.8%), and more held layers by 0.02 eV (0.9%), where the percentages are of those energies' mean size. ", "method": "Plane-wave PAW DFT in our DFT code. rev-vdW-DF2 made the structures and vibrations, from starts that learned potentials proposed, and r²SCAN+rVV10, optB88-vdW and RPBE are single points on those structures. optB88-vdW is close kin to rev-vdW-DF2, so their agreement shows little. RPBE has no dispersion, so it binds large fragments too weakly, to the slab and to each other. A star marks what is adsorbed. Energies are electronic, with no zero-point energy unless they say so. PET-MAD ran with D3 dispersion. The slab is Mo100, with its lowest 50 atoms held, in a cell of 1.75 nm² by 25 Å, with a dipole correction. Its k-mesh is 2×2 shifted for structures and 3×3 for energies, which are extrapolated from a Gaussian smearing of 0.2 eV. Each energy had a search for lower electronic states. rev-vdW-DF2's also tested for a magnet, and the other methods have spin only where it found one. In a bond or a structure the slab's atoms are marked (s) and the layer's (l), and z is from the slab's highest atom under the layer alone. Atoms count as bonded within 1.22 times the sum of their covalent radii plus 0.1 Å, and hollows of different stacking aren't told apart. Wavenumbers are with the slab held still, so by the reduced mass the stretch of a bond to one of its atoms is too low, by up to about half where that atom is much the lighter. The layer is held still too, so the stretch of a heavy atom's bond to one of its light atoms can be several times too low. The layer's copies are spectators, and whatever the equation names is added to them. Every structure has that same count, which stay whole on the slab but are arranged anew, and its energy is taken against the layer alone, as its own search arranged it, which needn't be the lowest way. What is added can squeeze the spectators into the rest of a small cell, which can cost more than on a wide face at this coverage. Only a metal atom that is added, bare or in a complex, may bond to spectators, and not if one of its ligands is their like. Any other bond to one counts as another species, and so as another step. Whether such a layer would form, or last at a process's temperature, isn't tested here. Each reactant and product is at its lowest found, in a cell of its own with the whole layer.", "the_layer_alone_in_rev-vdW-DF2": {"copies_by_their_bonds": {"C to 1 Mo (×3); C to 2 Mo (×2); C to 3 Mo": 2}}, "search": "The learned potential PET-MAD began 18 scans and 40 guesses with the bonds half made, tried tops in 64 further arrangements of the spectators, and refined the lowest. DFT tried 3 of its lowest paths, and a lower one may exist. Moves between sites, of the spectators too, are taken to be faster than the step.", "known_errors": ["Against 15 barriers of small molecules on Ru, Rh, Ir and NiAl, derived from measurements (three are those of functionals that match molecular beams, one of them RPBE), the mean absolute error was 0.41 eV (46% of the mean size) in rev-vdW-DF2, 0.50 (55%) in r²SCAN+rVV10, 0.35 (39%) in optB88-vdW and 0.16 (18%) in RPBE. On average rev-vdW-DF2 put the 7 from the gas 0.56 eV (77%) too low, the 5 splittings on the surface 0.29 eV (31%) too low and the 3 recombinations 0.28 eV (22%) too high. In rev-vdW-DF2, 29 differences between them of over 0.2 eV (0.87 on average) were 58% off, and 86% had the right sign. So rev-vdW-DF2 missed our pass mark (0.2 eV and 25%, with differences under 50% off and 85% right in sign). RPBE met it. Trends between faces are barely tested. No measured case had a halogen, a precursor or a large ligand, or was on Mo or a silicide.", "That check is of clean faces. Among spectators only two values were checked, water's binding among O on Ru and CO's barrier to burning among O on Rh (with 0.44 of a layer, against the measured 0.5), and the mean absolute error was 0.18 eV (20% of the mean size) in rev-vdW-DF2, 0.33 (37%) in r²SCAN+rVV10, 0.18 (21%) in optB88-vdW and 0.27 (30%) in RPBE. These are too few for a pass.", "A lower arrangement may exist. A fragment that is no step's reactant has seldom had such a start.", "Of 161 random states and tops on covered faces, a search twice as long from another seed found one lower by over 0.1 eV for 29 (18%), by 1.12 eV at most, and only a higher one for 25. It found one for 1 of the 2 that had none.", "In 14 random cases with no spin in the narrower cells, VASP's r²SCAN+rVV10 gave the saddles' heights over their two ends within 0.008 eV of this program's on average (1.0% of their mean size), and 0.04 eV at worst."], "outcome": "The top is a saddle that was converged on DFT's forces, with a negative curvature along its mode. DFT relaxations from its two sides gave the structures before and after it. Those could stop at 0.05 eV/Å, so either may be a shelf and no true minimum.", "top_above_the_reactants_eV": {"covered": {"rev-vdW-DF2": 0.39, "r²SCAN+rVV10": 0.42, "optB88-vdW": 0.42, "RPBE": 0.41, "range": "0.03 eV, 7% of their mean size (0.03 eV without RPBE)"}, "clean": {"rev-vdW-DF2": 0.41, "r²SCAN+rVV10": 0.43, "optB88-vdW": 0.43, "RPBE": 0.42}}, "top_above_the_free_molecule_eV": {"covered": {"rev-vdW-DF2": -2.01, "r²SCAN+rVV10": -2.27, "optB88-vdW": -1.93, "RPBE": -1.14, "range": "1.13 eV, 61% of their mean size (0.34 eV without RPBE)", "signs": "agree"}, "clean": {"rev-vdW-DF2": -1.98, "r²SCAN+rVV10": -2.25, "optB88-vdW": -1.9, "RPBE": -1.15}}, "top_above_the_products_eV": {"covered": {"rev-vdW-DF2": 0.87, "r²SCAN+rVV10": 0.94, "optB88-vdW": 0.87, "RPBE": 0.84, "range": "0.10 eV, 11% of their mean size (0.07 eV without RPBE)"}, "clean": {"rev-vdW-DF2": 0.87, "r²SCAN+rVV10": 0.93, "optB88-vdW": 0.88, "RPBE": 0.84}}, "reaction_energy_eV": {"covered": {"rev-vdW-DF2": -0.47, "r²SCAN+rVV10": -0.52, "optB88-vdW": -0.45, "RPBE": -0.42, "range": "0.10 eV, 22% of their mean size (0.07 eV without RPBE)", "signs": "agree"}, "clean": {"rev-vdW-DF2": -0.46, "r²SCAN+rVV10": -0.49, "optB88-vdW": -0.44, "RPBE": -0.42}}, "rise_of_the_top_from_the_clean_face_eV": {"rev-vdW-DF2": -0.03, "r²SCAN+rVV10": -0.02, "optB88-vdW": -0.03, "RPBE": 0.0, "range": "0.03 eV, of values near zero (0.01 eV without RPBE)", "signs": "too near zero to tell"}, "rates": {"about": "By transition-state theory, at kT/h over the highest in free energy of the top and the two sides, with no tunnelling, diffusion or count of equivalent paths. Where two fragments meet, a constant is per site, and is to be multiplied by both coverages. The adsorbate's atoms vibrate harmonically on a rigid slab, with imaginary modes and those under 50 cm⁻¹ raised to that, which understates the entropy of what is loosely bound. They leave out the layer's own vibrations and the entropy of its arrangements.", "°C": [200, 300, 400], "forward": {"rev-vdW-DF2_zero_point_change_to_the_top_eV": -0.12, "rev-vdW-DF2_prefactor_over_the_top_at_300_°C_per_s": "9.5e+12", "log10_rate_constant_per_s": {"rev-vdW-DF2": [10.0, 10.6, 11.0], "r²SCAN+rVV10": [9.8, 10.4, 10.8], "optB88-vdW": [9.8, 10.4, 10.8], "RPBE": [9.8, 10.5, 10.9], "range": [0.2, 0.2, 0.2], "range_without_RPBE": [0.2, 0.2, 0.2]}}, "backward": {"rev-vdW-DF2_zero_point_change_to_the_top_eV": -0.01, "rev-vdW-DF2_prefactor_over_the_top_at_300_°C_per_s": "1.2e+13", "log10_rate_constant_per_s": {"rev-vdW-DF2": [3.9, 5.5, 6.7], "r²SCAN+rVV10": [3.2, 4.9, 6.2], "optB88-vdW": [3.8, 5.5, 6.6], "RPBE": [4.2, 5.8, 6.9], "range": [1.0, 0.9, 0.7], "range_without_RPBE": [0.7, 0.6, 0.5]}}, "from_the_gas": {"about": "Of an ideal gas that is trapped at every collision, and then either leaves or takes this step, on 15 sites a nm². It assumes a free way to where the path begins, which may be a ready hole in the layer, so the real chance may be orders of magnitude lower.", "collisions_per_site_and_s_at_10_Pa": [15000.0, 13000.0, 12000.0], "log10_chance_per_collision_if_the_way_in_is_free": {"rev-vdW-DF2": [0.0, 0.0, 0.0], "r²SCAN+rVV10": [0.0, 0.0, 0.0], "optB88-vdW": [0.0, 0.0, 0.0], "RPBE": [0.0, 0.0, 0.0], "range": [0.0, 0.0, 0.0], "range_without_RPBE": [0.0, 0.0, 0.0]}}}, "in_rev-vdW-DF2": {"apart": {"HCHO*": "C to 3 Mo; H to 1 Mo; O to 2 Mo", "HCO*": "C to 3 Mo; O to 2 Mo", "H*": "H to 3 Mo"}, "along_the_path": {"before": {"eV_against_the_top_on_the_structures_mesh": -0.39, "parting_C1–H2_Å": 1.15, "bonded": "C to 3 Mo; H to 1 Mo; O to 2 Mo"}, "top": {"eV_against_the_top_on_the_structures_mesh": 0.0, "parting_C1–H2_Å": 1.61, "bonded": "C to 3 Mo; H to 1 Mo; O to 2 Mo"}, "after": {"eV_against_the_top_on_the_structures_mesh": -0.84, "parting_C1–H2_Å": 3.22, "bonded": "C to 3 Mo; H to 3 Mo; O to 2 Mo"}}, "at_the_top": {"bonds_to_the_slab_Å": {"C1–Mo(s)": [2.15, 2.41, 2.56], "H2–Mo(s)": [1.8], "O4–Mo(s)": [2.13, 2.18]}, "own_bonds_Å": {"C1–H3": 1.1, "C1–O4": 1.4}, "bader_charge_e": -1.18, "bader_charges_e": {"C1": 0.01, "H2": -0.17, "H3": 0.05, "O4": -1.07}, "work_function_eV": {"the_layer_alone": 3.99, "with_it": 3.94}, "wavenumbers_cm-1": "965i 164 234 304 393 499 642 820 932 1190 1634 2947", "to_the_nearest_spectators_Å": ["O4–H(l) 3.02", "H2–H(l) 3.35"], "structure_Å": "C1 0.00 0.00 1.51; H2 0.24 1.59 1.61; H3 0.43 -0.33 2.47; O4 -1.40 -0.02 1.55; Mo(s) -1.17 -1.39 -0.07; Mo(s) 1.49 -1.36 -0.07; Mo(s) 0.70 1.24 -0.09; Mo(s) -2.17 1.20 -0.09; H(l) -4.00 1.11 2.59; H(l) -0.02 4.82 2.44"}}, "notes": ["Some of the clean face's values are from a cell of another width."], "doubts": ["The barrier to getting through the layer from the gas has no estimate here, and may be what limits this step."], "run_times": ["a search for a fragment's layers with the learned potential PET-MAD (175 atoms): 1,630 s on 16 vCPUs (AMD EPYC).", "anneals by molecular dynamics, and relaxations with a learned potential, and not DFT (130 atoms): 56 s on one shared H100.", "relaxations with a learned potential, and not DFT (130 atoms): 2 s on one shared H100.", "rev-vdW-DF2 relaxation of a slab in our DFT code, 4 runs (130 atoms): 280 to 447 s each on 16 vCPUs (AMD EPYC).", "rev-vdW-DF2 single point on a slab in our DFT code, with a search for lower electronic states, 3 runs (130 to 134 atoms): 67 to 724 s each on 16 vCPUs (AMD EPYC).", "a search for a fragment's poses with the learned potential PET-MAD (104 atoms): 108 s on 16 vCPUs (AMD EPYC).", "a search for a step's saddles with the learned potential PET-MAD, 2 runs (104 to 134 atoms): 642 to 744 s each on 16 vCPUs (AMD EPYC, Intel Xeon).", "a search for a fragment's poses among spectators with the learned potential PET-MAD (134 atoms): 409 s on 16 vCPUs (AMD EPYC).", "rev-vdW-DF2 search for a saddle and its ends in our DFT code, with the learned potential PET-MAD choosing the steps (134 atoms): 3,050 s on 16 vCPUs (Intel Xeon).", "r²SCAN+rVV10 single point on a slab in our DFT code, with a search for lower electronic states, 2 runs (130 to 134 atoms): 367 to 1,098 s each on 16 vCPUs (AMD EPYC, Intel Xeon).", "optB88-vdW single point on a slab in our DFT code, with a search for lower electronic states, 2 runs (130 to 134 atoms): 108 to 158 s each on 16 vCPUs (AMD EPYC).", "RPBE single point on a slab in our DFT code, with a search for lower electronic states, 2 runs (130 to 134 atoms): 120 to 241 s each on 16 vCPUs (Intel Xeon).", "rev-vdW-DF2 force constants of an adsorbate by finite differences in our DFT code (134 atoms): 2,357 s on 16 vCPUs (Intel Xeon)."]}